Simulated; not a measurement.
{"formula": "Ca3Pd2Zn2P4", "space_group": "P-3m1", "property": "band gap", "method": {"name": "HSE06, without phonons or spin–orbit coupling", "program": "dft", "known_error": "In our tests HSE06 closed several narrow gaps, of up to 0.3 eV, and an optical one of 0.75 eV. A zero can also be false where the real crystal has a lower symmetry."}, "values": {"band_gap_eV": 0.0}, "structure": {"cell": {"a": 4.046, "c": 15.158}, "sites": [["Ca", "1a", 0, 0, 0], ["Ca", "2c", 0, 0, 0.2757], ["Pd", "2d", "1/3", "2/3", 0.1373], ["Zn", "2d", "1/3", "2/3", 0.5598], ["P", "2d", "1/3", "2/3", 0.3943], ["P", "2d", "1/3", "2/3", 0.8602]], "relaxed_in": "r²SCAN", "starting_structure": "a calculated one, made by putting other elements into a structure from the Materials Project or the Crystallography Open Database and relaxing it with the learned potential PET-OMat"}, "ground_state": {"method": "r²SCAN", "program": "dft", "energy_above_hull_meV_per_atom": 14, "band_gap_eV": 0.0, "magnetic_order": "none"}, "run_times": {"this_property": ["HSE06 single point with band energies (11 atoms, 98 k-points, bands at 8 k-points): 44 s on 16 vCPUs (AMD EPYC)."]}}